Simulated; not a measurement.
{"material": "amorphous Ta₅₈La₄₂ oxide", "family": "optical oxide films and glasses", "design": {"base": "Ta", "second": "La", "second_percent": 42, "third": null, "third_percent": 0, "fourth": null, "fourth_percent": 0}, "nominal_atomic_percent": {"La": 13.64, "O": 67.53, "Ta": 18.83}, "method": "One cell of this glass, which learned potentials quenched from the melt and DFT then relaxed. One cell's values scatter about the glass's. Springs kept the hot anions from pairing. So fast a quench leaves more disorder than a real glass has, and the composition may really crystallise or unmix. VASP then calculated the cells in r²SCAN+rVV10 at one k-point, without spin. A cell counts as relaxed if no force is over 0.15 eV/Å. A learned potential proposes how the ions follow a strain or a field, and directions in which it slides are pinned. That can leave one cell's modulus a fifth too high. The moduli are Voigt's averages, an upper bound. Neighbours are counted within 1.32 times the cation's usual distance to its three nearest anions, and their means are over the cations. The mean bond length averages each kind of bond's median. The formation energy is from the elements' crystals and molecules, whose runs had their own cutoff and k-meshes, with no correction. The electrons' responses are plain r²SCAN's. The spectrum is of independent electrons on a finer mesh, with the empty bands raised by HSE06's shift. Tauc's line is fitted where α is 30,000 to 200,000 per cm, and no gap is given where it ends well below the cells' lowest transitions. The index is at 633 nm, from ε∞ in a finite field, with that spectrum's dispersion.", "check_against_measurements": {"summary": "Against measurements on dense films and bulk glasses of oxides and oxynitrides, this method's mean error, and its root-mean-square error in a change, were: density 1% low and 5% (45 cases); Young's modulus 18% low and 21% (29 cases); index 1% high and 3% (34 cases); dielectric constant κ 3% low and 37% (76 cases); Tauc gap 13% low and 23% (31 cases, and 1 with no value). Over amorphous materials of all sorts, they were 1% high and 2% for 50 bond lengths, and 1% high and 13% for 53 coordination numbers. No formation energy or thermal conductivity was compared.", "properties": {"density": {"bar": "met", "least_change_taken_as_resolved": "12%"}, "Young's modulus": {"bar": "missed, with an error in a change of 21% (23% among films), against a bar of 11% and 64% for predicting no change", "least_change_taken_as_resolved": "26%"}, "refractive index": {"bar": "missed, with an error in a change of 4.1% among films, against a bar of 3.5% and 19% for predicting no change", "least_change_taken_as_resolved": "7%"}, "dielectric constant κ": {"bar": "missed, with an error in a change of 37% (45% among films), against a bar of 15% and 90% for predicting no change", "least_change_taken_as_resolved": "57%"}, "Tauc gap": {"bar": "missed, with an error in a change of 23%, against a bar of 9% and 39% for predicting no change", "least_change_taken_as_resolved": "26%"}, "mean bond length": {"bar": "missed, with an error in a change of 2.7% among films, against a bar of 2% and 22% for predicting no change", "least_change_taken_as_resolved": "4%"}, "mean coordination number": {"bar": "missed, with an error in a change of 13% (15% among films), against a bar of 10% and 69% for predicting no change", "least_change_taken_as_resolved": "17%"}}}, "known_limit": "In the comparison with measurements, five of nine films with much La or Zr had a calculated κ of 1.6 to 1.8 times the measured one, though two of LaLuO₃ had a third too little. So a rise in κ that comes from adding either may not be real.", "atoms_in_the_cell": {"La": 14, "O": 66, "Ta": 18}, "density_g_per_cm3": 7.414, "youngs_modulus_gpa": 86.186, "mean_coordination": 6.594, "mean_bond_length_angstrom": 2.243, "formation_energy_ev_per_atom": -3.421, "bulk_modulus_gpa": 89.269, "shear_modulus_gpa": 32.181, "failures": [], "structure_from_the_learned_potential": {"cubic_cell_side_angstrom": 11.294, "positions_angstrom": {"La": [[1.268, 6.575, 10.372], [9.834, 5.691, 7.67], [6.238, 7.634, 7.535], [3.13, 7.979, 5.245], [6.214, 0.495, 9.973], [9.121, 8.79, 5.139], [8.85, 1.313, 7.3], [6.733, 10.343, 2.433], [1.509, 11.124, 10.692], [3.362, 1.747, 7.702], [8.645, 3.857, 4.497], [7.093, 3.626, 1.147], [2.968, 0.227, 3.57], [3.525, 4.776, 3.262]], "O": [[11.004, 1.556, 10.559], [2.589, 8.898, 2.83], [3.589, 1.583, 10.115], [11.14, 1.5, 6.914], [8.746, 10.657, 3.65], [6.706, 2.325, 8.454], [6.067, 3.65, 5.484], [5.06, 9.201, 5.918], [2.237, 5.758, 5.575], [1.727, 11.234, 8.393], [10.459, 7.58, 9.484], [1.128, 5.881, 8.085], [8.539, 11.285, 9.255], [3.575, 6.887, 0.601], [8.545, 2.199, 11.058], [5.54, 1.588, 0.874], [8.108, 5.718, 2.882], [10.408, 10.113, 10.589], [7.542, 10.054, 6.561], [4.595, 6.922, 3.754], [8.523, 7.314, 0.637], [3.983, 6.711, 7.142], [9.419, 4.593, 0.721], [7.581, 8.649, 9.679], [1.368, 6.839, 3.477], [10.703, 10.657, 5.259], [3.228, 5.353, 9.501], [5.469, 6.932, 9.801], [5.287, 11.098, 7.987], [4.626, 1.28, 5.926], [1.445, 3.808, 4.147], [0.858, 1.288, 3.672], [7.234, 2.32, 3.206], [5.808, 4.773, 3.039], [2.587, 1.201, 1.275], [7.043, 6.39, 5.479], [4.38, 10.35, 1.997], [5.559, 0.031, 4.159], [5.744, 8.608, 0.831], [10.858, 4.168, 5.818], [10.168, 7.843, 2.948], [7.182, 8.248, 3.428], [6.298, 5.847, 0.567], [7.158, 1.206, 5.748], [3.48, 4.189, 0.959], [10.566, 10.017, 7.76], [1.865, 9.764, 5.888], [10.653, 6.792, 5.638], [7.707, 10.918, 0.404], [1.579, 8.803, 0.566], [10.523, 5.103, 3.255], [8.806, 7.917, 7.508], [0.599, 4.371, 10.815], [3.594, 9.876, 10.767], [8.334, 3.681, 6.739], [4.495, 4.013, 7.613], [9.787, 3.805, 9.054], [1.999, 3.481, 6.845], [0.256, 10.088, 2.757], [0.107, 6.771, 1.101], [10.036, 1.97, 4.557], [4.201, 2.4, 3.399], [10.008, 0.688, 1.638], [5.333, 3.754, 10.676], [7.058, 5.463, 8.186], [1.959, 1.042, 5.82]], "Ta": [[3.871, 2.304, 0.503], [5.79, 2.057, 4.445], [10.348, 3.385, 10.713], [6.453, 6.53, 3.74], [3.663, 8.911, 1.028], [0.764, 8.32, 2.296], [2.783, 5.199, 7.429], [0.665, 2.463, 5.306], [10.398, 0.278, 3.489], [0.423, 5.568, 4.686], [6.826, 7.544, 11.091], [9.466, 9.052, 8.988], [5.893, 10.897, 6.199], [4.532, 5.456, 10.854], [9.343, 0.376, 11.134], [6.461, 3.87, 7.436], [0.736, 10.945, 6.778], [9.665, 6.281, 1.839]]}}, "structure_relaxed_by_dft": {"cubic_cell_side_angstrom": 11.191, "positions_angstrom": {"La": [[1.235, 6.563, 10.245], [9.688, 5.663, 7.623], [6.151, 7.626, 7.517], [3.14, 7.936, 5.214], [6.141, 0.429, 9.894], [8.985, 8.7, 5.095], [8.777, 1.249, 7.158], [6.656, 10.321, 2.416], [1.572, 10.973, 10.596], [3.356, 1.756, 7.719], [8.535, 3.813, 4.453], [7.066, 3.541, 1.089], [2.832, 0.105, 3.538], [3.387, 4.881, 3.06]], "O": [[10.974, 1.49, 10.477], [2.585, 8.812, 2.8], [3.584, 1.463, 10.124], [11.094, 1.451, 6.922], [8.633, 10.587, 3.642], [6.622, 2.26, 8.359], [6.008, 3.69, 5.414], [5.11, 9.141, 5.803], [2.223, 5.746, 5.538], [1.83, 11.043, 8.292], [10.283, 7.463, 9.427], [1.08, 5.881, 7.992], [8.549, 11.076, 9.143], [3.54, 6.692, 0.739], [8.476, 2.132, 10.866], [5.567, 1.441, 0.892], [7.991, 5.636, 2.814], [10.358, 9.964, 10.554], [7.511, 10.127, 6.581], [4.544, 6.936, 3.67], [8.472, 7.223, 0.574], [3.951, 6.712, 7.12], [9.358, 4.51, 0.711], [7.422, 8.622, 9.574], [1.362, 6.795, 3.453], [10.568, 10.562, 5.257], [3.163, 5.293, 9.413], [5.324, 6.899, 9.752], [5.152, 11.011, 7.898], [4.618, 1.429, 5.909], [1.44, 3.824, 4.114], [0.834, 1.338, 3.666], [7.149, 2.308, 3.137], [5.679, 4.737, 2.974], [2.477, 1.075, 1.278], [6.996, 6.349, 5.45], [4.324, 10.283, 1.922], [5.379, 0.109, 4.11], [5.714, 8.442, 0.956], [10.755, 4.162, 5.823], [10.058, 7.799, 2.9], [7.152, 8.185, 3.4], [6.265, 5.723, 0.493], [7.088, 1.256, 5.589], [3.358, 4.07, 0.875], [10.599, 9.822, 7.718], [1.893, 9.768, 5.626], [10.525, 6.791, 5.599], [7.66, 10.728, 0.382], [1.605, 8.705, 0.536], [10.402, 5.061, 3.247], [8.663, 7.891, 7.432], [0.639, 4.342, 10.716], [3.667, 9.642, 10.595], [8.263, 3.667, 6.693], [4.452, 4.011, 7.555], [9.768, 3.738, 8.929], [1.964, 3.466, 6.799], [0.287, 10.052, 2.74], [0.132, 6.69, 1.103], [9.932, 1.952, 4.623], [4.127, 2.402, 3.127], [9.868, 0.757, 1.661], [5.261, 3.608, 10.619], [7.0, 5.418, 8.202], [2.001, 1.072, 5.788]], "Ta": [[3.857, 2.179, 0.65], [5.639, 2.145, 4.324], [10.312, 3.322, 10.596], [6.387, 6.478, 3.703], [3.68, 8.768, 1.024], [0.751, 8.25, 2.268], [2.757, 5.19, 7.38], [0.701, 2.488, 5.315], [10.294, 0.307, 3.487], [0.407, 5.545, 4.68], [6.75, 7.465, 10.979], [9.352, 8.997, 8.901], [5.834, 10.898, 6.119], [4.474, 5.332, 10.781], [9.298, 0.332, 11.04], [6.413, 3.841, 7.382], [0.78, 10.844, 6.706], [9.57, 6.21, 1.806]]}}, "run_times": ["melt and quench on the learned potential PET-MAD-S 1.6, 4 runs (98 to 99 atoms): 5,166 to 6,455 s each on 4 vCPUs (Intel Xeon).", "r²SCAN+rVV10 relaxation in VASP, 6 runs (98 to 99 atoms): 537 to 20,572 s each on 16 vCPUs (AMD EPYC, Intel Xeon).", "r²SCAN response to a field in VASP, 4 runs (98 to 99 atoms): 1,926 to 3,980 s each on 16 vCPUs (AMD EPYC).", "r²SCAN+rVV10 force constants in VASP, 4 runs (98 to 99 atoms): 919 to 1,114 s each on 16 vCPUs (AMD EPYC, Intel Xeon).", "r²SCAN+rVV10 elastic constants in VASP, 6 runs (98 to 99 atoms): 1,177 to 3,956 s each on 16 vCPUs (AMD EPYC, Intel Xeon).", "HSE06 levels in VASP, 4 runs (98 to 99 atoms): 301 to 461 s each on 16 vCPUs (AMD EPYC).", "r²SCAN optical spectrum in VASP, 4 runs (98 to 99 atoms): 917 to 1,857 s each on 16 vCPUs (AMD EPYC, Intel Xeon).", "melt and quench on the learned potential PET-MAD-S 1.6 (with VASP's single points, to correct its pressure), 2 runs (98 atoms): 5,837 to 5,846 s each on 4 vCPUs (AMD EPYC)."]}